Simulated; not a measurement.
{"formula": "BaAu5Ga2", "space_group": "Immm", "property": "electric field gradients and quadrupole couplings", "method": {"name": "r²SCAN", "program": "dft", "known_error": "These runs use's own PAW data, which differ from the ground state's."}, "notes": ["The gradients are for atoms at rest. Vzz is the tensor's principal value of largest size. A coupling is the size of eQVzz/h, for the isotope's tabulated quadrupole moment Q (Stone, IAEA, INDC(NDS)-0833, 2021). A site's number counts its element's sites in the structure's order.", "Spin–orbit coupling is left out, which can move the gradients at and beside Au. In our tests it moved some heavy elements' by next to nothing, and Bi's in Bi₂Se₃ by over half."], "caution": "Some of these results are doubtful; see the notes after them.", "structure": {"cell": {"a": 4.45, "b": 7.16, "c": 10.689}, "sites": [["Ba", "2a", 0, 0, 0], ["Au", "2d", 0.5, 0, 0.5], ["Au", "8l", 0, 0.1952, 0.3583], ["Ga", "4j", 0.5, 0, 0.2597]], "relaxed_in": "r²SCAN", "starting_structure": "a calculated one from the Alexandria database"}, "values": {"sites": {"Ba": {"Vzz_1e21_V_per_m2": -5.44, "asymmetry": 0.87, "isotope": "137Ba", "quadrupole_coupling_size_MHz": 31.1, "highest_NQR_line_MHz": 17.4}, "Au1": {"Vzz_1e21_V_per_m2": 20.9, "asymmetry": 0.75, "Vzz_axis": "along b", "isotope": "197Au", "quadrupole_coupling_size_MHz": 276, "highest_NQR_line_MHz": 151}, "Au2": {"Vzz_1e21_V_per_m2": -16.0, "asymmetry": 0.24, "Vzz_axis": "at 13° to its shortest bond (to Ga)", "isotope": "197Au", "quadrupole_coupling_size_MHz": 212, "highest_NQR_line_MHz": 107}, "Ga": {"Vzz_1e21_V_per_m2": 8.92, "asymmetry": 0.54, "isotope": "69Ga", "quadrupole_coupling_size_MHz": 36.9, "highest_NQR_line_MHz": 19.3}}}, "ground_state": {"method": "r²SCAN", "program": "dft", "energy_above_hull_meV_per_atom": 81, "magnetic_order": "none"}, "notes_on_the_results": {"notes": ["By Löwdin's projections in the DFT code, Au1's d orbitals hold 9.69 electrons, and dxy + dx²−y² − (dxz + dyz)/2 − dz² is −0.06, with z along the axis of Vzz; Au2's d orbitals hold 9.68 electrons, and dxy + dx²−y² − (dxz + dyz)/2 − dz² is +0.06, with z along the axis of Vzz. These counts move charge from anions to cations, so they compare only between sites with like neighbours, and to about 0.03 electron. A positive imbalance makes Vzz more positive, but uneven p orbitals, which aren't counted, often outweigh it.", "The gradient at Au1 and Au2 is less sure than the known error says. Those of linear gold(I) were 11 to 38% too small, and those of square-planar gold(III) up to 1.9 mm/s off, most of all where the measured one is near zero.", "At Ba and Ga, a coarser mesh of k-points may change the gradient by up to a quarter, or by 0.04 × 10²¹ V/m² where it is small.", "Where the asymmetry is near 1, Vzz's sign and axis say little.", "The remaining notes are on the crystal's structure and ground state.", "The crystal lies 81 meV per atom above another structure of this formula, one built by analogy with a form of BaAu₅Ge₂, in space group Pnma."]}, "run_times": {"this_property": ["r²SCAN single point with electric field gradients (8 atoms, 2,304 k-points): 2.6 min on 4 vCPUs (Intel Xeon).", "r²SCAN single point with electric field gradients on a coarser k-mesh as a check (8 atoms, 1,080 k-points): 75 s on 4 vCPUs (Intel Xeon).", "r²SCAN single point (8 atoms, 540 k-points): 38 s on 4 vCPUs (AMD EPYC).", "Together these used 18 vCPU-minutes."]}}